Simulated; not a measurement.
{"formula": "TiNbO4", "space_group": "I4_1md", "property": "altermagnetism and spin splitting", "method": {"name": "r²SCAN+U (U = 1.4 eV on Ti)", "program": "dft", "known_error": "Its classing of a given order agreed with a second analysis for all 137 antiferromagnets in our tests, so it is as sure as the calculated order and structure."}, "notes": ["These values belong to the calculated collinear order, which may well not be the real one, and another order would have others.", "The remaining notes are on the crystal's structure and ground state.", "r²SCAN+U can choose the wrong magnetic order, or give one to a crystal that really has none.", "A U can give moments to a compound with one d electron that really has none, as it does the metal SrVO₃, and VO₂, whose ions really pair."], "values": {"is_altermagnet": false, "largest_spin_moment_within_a_sphere_μB": 0.65, "best_other_order_less_best_altermagnet_meV_per_magnetic_atom": -15}, "structure": {"cell": {"a": 6.679, "c": 6.141}, "sites": [["Ti", "4a", 0, 0, 0], ["Nb", "4a", 0, 0, 0.4875], ["O", "8b", 0, 0.1983, 0.7401], ["O", "8b", 0, 0.203, 0.2629]], "relaxed_in": "r²SCAN+U (U = 1.4 eV on Ti)", "starting_structure": "a guess, made by putting other elements into another crystal's structure, and relaxing or resizing it with learned potentials"}, "ground_state": {"method": "r²SCAN+U", "program": "dft", "energy_above_hull_meV_per_atom": 0, "magnetic_order": "antiferromagnetic"}, "notes_on_the_results": {"notes": ["In the calculated order, spins are opposed in 1/4 of the Ti–Ti pairs at 3.68 Å. The real crystal's pattern can be another.", "It isn't an altermagnet, since a translation takes one spin's atoms to the other's, which makes the two spins' bands the same at every k-point. Of the orders that were searched, the best altermagnet lies 15 meV per Ti higher. That compares the best order of each sort on the structure and k-points of the search's rougher runs, and so leaves out what each gains by relaxing."]}}